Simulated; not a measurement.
{"formula": "GdScO3", "space_group": "P6_3/mmc", "property": "electronic permittivity and Born charges", "method": {"name": "HSE06 perturbation theory, with the ions held, on the structure from r²SCAN, in its magnetic order and averaged over that order's domains", "program": "dft", "known_error": "In our tests of HSE06 on 15 magnetic insulators, beside four in which it gave no value or didn't finish, the electronic permittivity was typically 6% from the measured one, and no crystal's mean error was much over 10%, except in two compounds of Eu, whose values were 20 and 51% too high."}, "notes": ["The indices and the reflectance, at normal incidence, hold well below the gap and above the vibrations, and the polarisability is by Clausius and Mossotti's relation. A single permittivity is a mean over directions, and the single index and the reflectance follow from the mean electronic permittivity. The principal indices are listed lowest first, and the birefringence is their spread.", "Tensors have x along a and y in the plane of a and b, and a Born tensor is that of the atom at its site's listed position, with a row for each direction of the field. An element's sites are numbered in the structure's order.", "The structure's stability wasn't tested in HSE06.", "The remaining notes are on the crystal's structure and ground state.", "The gap in r²SCAN is typically 20 to 30% too narrow, by our tests.", "r²SCAN can choose the wrong magnetic order, or give one to a crystal that really has none."], "caution": "Some of these results are doubtful; see the notes after them.", "values": {"electronic_permittivity": 3.82, "refractive_index": 1.95, "principal_refractive_indices": [1.951, 1.951, 1.96], "birefringence": 0.009, "reflectance_below_the_gap": 0.104, "electronic_polarisability_Å3_per_formula_unit": 8.03, "electronic_permittivity_tensor": [[3.81, 0, 0], [0, 3.81, 0], [0, 0, 3.84]], "born_charges_e": [{"site": "Gd", "mean": 3.94, "tensor": [[4.18, 0, 0], [0, 4.18, 0], [0, 0, 3.47]]}, {"site": "Sc", "mean": 3.61, "tensor": [[3.24, 0, 0], [0, 3.24, 0], [0, 0, 4.35]]}, {"site": "O1", "mean": -2.33, "tensor": [[-2.61, 0, 0], [0, -2.61, 0], [0, 0, -1.77]]}, {"site": "O2", "mean": -2.61, "tensor": [[-2.41, 0, 0], [0, -2.41, 0], [0, 0, -3.03]]}]}, "measured": ["Measured on GdScO3 (Pnma): refractive index 2.17 (film, ellipsometry at 400 nm)."], "structure": {"cell": {"a": 3.611, "c": 12.298}, "sites": [["Gd", "2a", 0, 0, 0], ["Sc", "2c", "1/3", "2/3", 0.25], ["O", "2b", 0, 0, 0.25], ["O", "4f", "1/3", "2/3", 0.0836]], "relaxed_in": "r²SCAN", "starting_structure": "a calculated one from the Alexandria database"}, "ground_state": {"method": "r²SCAN", "program": "dft", "energy_above_hull_meV_per_atom": 42, "magnetic_order": "antiferromagnetic"}, "notes_on_the_results": {"notes": ["Those differ slightly, which adds to the error of any difference between the runs, and can by itself fail a check.", "The field's k-mesh was a little too coarse. So HSE06's response is corrected by half of the change that PBEsol shows from that mesh to a converged one, since HSE06's electronic permittivity changed by about that share in our tests. Uncorrected, the mean electronic permittivity is 3.77.", "The remaining notes are on the crystal's structure and ground state.", "The crystal lies 42 meV per atom above another structure of this formula, a measured one (COD 1539552) in space group Pnma."]}, "run_times": {"this_property": ["HSE06 single point (20 atoms, 8 k-points, spin-polarised): 20 s on 16 vCPUs (AMD EPYC).", "HSE06 DFPT permittivity and Born charges with their ground state (20 atoms, 8 k-points, spin-polarised): 13 min on 16 vCPUs (AMD EPYC).", "PBEsol single point (20 atoms, 36 k-points, spin-polarised): 17 s on 4 vCPUs (AMD EPYC).", "PBEsol single point (20 atoms, 150 k-points, spin-polarised): 9 s on 16 vCPUs (AMD EPYC).", "PBEsol single point with band energies, 3 runs (20 atoms, 150 k-points, spin-polarised): from 9 s (bands at 13 k-points) to 17 s (bands at 79 k-points) on 16 vCPUs (AMD EPYC), summing to 39 s.", "PBEsol DFPT permittivity and Born charges with their ground state (20 atoms, 8 k-points, spin-polarised): 87 s on 4 vCPUs (AMD EPYC).", "PBEsol DFPT permittivity and Born charges with their ground state (20 atoms, 60 k-points, further k-points of its own for the field's response, spin-polarised): 29 s on 16 vCPUs (AMD EPYC).", "Together these used 3.9 vCPU-hours."]}}